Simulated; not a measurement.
{"property": "formation energy and charge levels of a defect in a 2D semiconductor or insulator", "host": "monolayer MoS₂ (2H) under 2% biaxial tension", "formula": "MoS2", "defect": "Cl on a site of S", "symbol": "Cl_S", "series": ["Atoms on a site of S, in monolayer MoS₂ under 2% biaxial tension, with what is put in changing", "Cl_S in monolayer MoS₂, with the biaxial strain changing"], "method": "Plane-wave PAW DFT in our DFT code, on a free-standing monolayer that repeats only in its plane, with no symmetry and no vibrations. r²SCAN+rVV10 made 62 rough relaxations in a cell of 48 sites at one k-point, from different sites, remade bonds, random moves and net spins, and from the lowest neutral shapes among 120 relaxations in the learned potential PET-MAD and in another. r²SCAN+rVV10 relaxed the lowest few at each charge in the main cell of 108 sites at Γ, and HSE06, which has no dispersion here, relaxed the lowest few of those, and each charge's shape at the next. r²SCAN+rVV10 also tried HSE06's lowest. rev-vdW-DF2 relaxed only r²SCAN+rVV10's lowest, or failing that HSE06's. Each of these three functionals has its own lattice, which is strained and held. Forces were brought under 0.025 eV/Å. The charges from −2 to +2 were tried. The screened hybrid is a single point on HSE06's structure. It is r²SCAN with a share of exact exchange that follows the sheet's calculated screening, from 6% at short range to 100% at long range. Spin–orbit coupling is only in the values that name it, which are single points with any moment along the normal. Each listed charge's lowest state in the main cell was tested by our DFT code's search for lower electronic states. A charged cell is corrected to a lone defect by our own form of the dielectric-slab correction (after Komsa and others, Phys. Rev. X 4, 031044), with r²SCAN+rVV10's static polarisabilities and the far atoms' potentials.", "lab_check_and_known_error": "This kind missed its lab check for levels, sites and ionisation energies, and passed it for the type of doping. The levels were measured by tunnelling in Mo and W dichalcogenides on substrates, while these sheets are free, and are themselves uncertain by 0.1 to 0.35 eV. With spin–orbit shifts added, HSE06's one-electron levels missed 21 measured depths by 0.30 eV on average (14% of the gap, against a mark of 10%), mostly by being shallower, and ordered 87% of clearly different pairs rightly. Its charge transition levels missed 12 by 0.29 eV (15%), the screened hybrid's by 0.27 (14%), and both ordered only 55% rightly. HSE06 had the measured type of doping in 24 of 26 cases, and the site, shape or spin in 10 of 14, some of them measured on thicker crystals, and two hosts' ionisation energies missed by 3% on average. Before doubtful measurements were set aside those were 25 of 29, 10 of 15 and, for three hosts, 6%. No formation energy was checked against a measurement. In r²SCAN+rVV10, and mostly in Mo and W dichalcogenides, a cell about twice as large moved formation energies and levels by 0.02 eV on average (under 1% of the mean energy or gap), though a shallow carrier's can move by 0.2. In that functional VASP repeated 49 formation energies to 0.02 eV on average (0.7% of their mean size), and 99 levels to under 0.01 eV (0.3% of the gap). In 59 cases from across this kind, a search with three times the starts found an HSE06 state that was over 0.1 eV lower (4% of a typical gap) at 10 of 195 charges, by up to 0.85 eV, though at none in a Mo or W dichalcogenide.", "definitions": "A defect counts as named while its guests stay near their sites and no other atom leaves its own by most of a bond. Other defects of the same atoms, such as swaps, weren't searched in full. Charge transition levels are thermodynamic, between the lowest shapes and spins found at each charge, and include the weakly screened energy of charging a sheet in vacuum. Of the band gaps, only the screened hybrid's and G₀W₀'s have that energy too, so a level just beyond another method's edge (a negative depth) can be inside a free sheet's gap. The screened hybrid's depths can be a few tenths of an eV too large, as its gap is mostly wider than G₀W₀'s and lacks spin–orbit coupling. A substrate or a dielectric would narrow the gap, and make donors and acceptors shallower. A carrier spreads over the cell if its mean weight on the outer half of the atoms is over 60% of that on all. A charge that is only such a carrier isn't counted, and a method that doesn't hold a charge has no value for its levels. A defect that is positive at mid-gap acts as a donor, and one that is negative as an acceptor, while a neutral one may still be a deep trap. There two charges are given where a level lies within 0.1 eV, and a neutral defect's spread carrier counts as given up. The screening length is 2π times the in-plane polarisability. One-electron levels are Kohn–Sham eigenvalues above that method's valence band, aligned by the far atoms with no charge correction. They're among the ten bands on either side of the last filled one, less those that spread over the cell. Without spin or spin–orbit coupling each holds two electrons. HSE06's solid reservoirs have r²SCAN+rVV10's cells, which are scaled to its own minimum unless they hold layers, chains or molecules. In a limit that is rich in one of the host's elements, the monolayer sets the other's, and no further compound is considered. A method in which the monolayer is unstable against its elements has no such limits. Heights count from the bent sheet, and nearest atoms are in Å from the defect's middle, with z along the normal. Moments are Hirshfeld's. A small v is a vacancy.", "notes": ["At the charge +2, r²SCAN+rVV10 didn't hold a further hole at the defect.", "At the charge -2, HSE06 didn't hold a further electron at the defect.", "In the screened hybrid the charge -1 is stable over less than 0.15 eV, which is within the method's error."], "host_values": {"lattice_constants_Å": {"HSE06": [3.213], "r²SCAN+rVV10": [3.236], "rev-vdW-DF2": [3.233]}, "bonds_in_HSE06_Å": {"Mo–S": [2.4]}, "band_gap_eV": {"HSE06": 1.75, "screened hybrid": 2.24, "r²SCAN+rVV10": 1.29, "rev-vdW-DF2": 1.31, "r²SCAN+rVV10 with spin–orbit coupling": 1.29}, "valence_band_from_the_vacuum_eV": {"HSE06": -6.28, "screened hybrid": -6.51, "r²SCAN+rVV10": -6.02, "rev-vdW-DF2": -6.06, "r²SCAN+rVV10 with spin–orbit coupling": -6.01}, "static_screening_length_in_r²SCAN+rVV10_Å": 43.9, "formation_energy_eV_per_formula_unit": {"HSE06": -2.88, "r²SCAN+rVV10": -2.74, "rev-vdW-DF2": -2.64}}, "formation_energy_when_neutral_eV": {"caution": "Some of these results are doubtful; see the notes after them.", "from Cl₂ gas and α-S": {"HSE06": 1.2, "r²SCAN+rVV10": 0.87, "rev-vdW-DF2": 1.0}, "on the two limits": "They are lower bounds, since a guest's own compounds with the host's elements may form first, which can raise them by several eV.", "Mo-rich, with Cl from Cl₂ gas": {"HSE06": -0.25, "r²SCAN+rVV10": -0.5, "rev-vdW-DF2": -0.32}, "S-rich, with Cl from Cl₂ gas": {"HSE06": 1.2, "r²SCAN+rVV10": 0.87, "rev-vdW-DF2": 1.0}, "notes_on_the_results": {"caution": ["In rev-vdW-DF2 a carrier spreads over the cell, unlike in HSE06."]}}, "charge_with_the_Fermi_level_at_mid_gap": {"HSE06": "+1", "screened hybrid": "+1", "r²SCAN+rVV10": "+1", "rev-vdW-DF2": "+1"}, "charges_stable_within_the_gap": {"HSE06": [1, 0], "screened hybrid": [1, 0, -1]}, "charge_transition_levels": [{"transition": "(+1/0)", "caution": "Some of these results are doubtful; see the notes after them.", "from_the_vacuum_eV": {"HSE06": -5.16, "screened hybrid": -5.14, "r²SCAN+rVV10": -5.19, "rev-vdW-DF2": -5.18, "r²SCAN+rVV10 with spin–orbit coupling": -5.19}, "above_the_valence_band_eV": {"HSE06": 1.12, "screened hybrid": 1.37, "r²SCAN+rVV10": 0.83, "rev-vdW-DF2": 0.88, "r²SCAN+rVV10 with spin–orbit coupling": 0.83}, "below_the_conduction_band_eV": {"HSE06": 0.63, "screened hybrid": 0.87, "r²SCAN+rVV10": 0.47, "rev-vdW-DF2": 0.43, "r²SCAN+rVV10 with spin–orbit coupling": 0.46}, "notes_on_the_results": {"caution": ["In rev-vdW-DF2 a carrier spreads over the cell, unlike in HSE06."]}}, {"transition": "(0/-1)", "from_the_vacuum_eV": {"HSE06": -4.35, "screened hybrid": -4.35}, "above_the_valence_band_eV": {"HSE06": 1.93, "screened hybrid": 2.16}, "below_the_conduction_band_eV": {"HSE06": -0.18, "screened hybrid": 0.08}}], "agreement_of_the_methods": "HSE06, r²SCAN+rVV10 and rev-vdW-DF2 agree on the sign of the formation energy from the elements, and span 0.33 eV, or 27% of the largest. HSE06, screened hybrid, r²SCAN+rVV10 and rev-vdW-DF2 agree on its charge at mid-gap. From the vacuum, the 4 functionals' (+1/0) levels span 0.05 eV, or 3% of HSE06's gap. From the vacuum, the 2 functionals' (0/-1) levels span 0.00 eV, or 0% of HSE06's gap.", "states": [{"charge": 1, "method": "HSE06", "net_spin_μB": 0, "structure": "One Cl lies 0.08 Å outwards from a site of S, with 3 Mo at 2.47 Å.", "Bader_charges_e": ["Cl -0.51"], "one_electron_levels_in_the_gap_eV": {"HSE06": [], "r²SCAN+rVV10 with spin–orbit coupling": []}, "charge_correction_eV": 0.74, "nearest_atoms": ["Cl 0.00 0.00 1.64", "Mo 0.00 -1.88 0.04", "Mo -1.63 0.94 0.04", "Mo 1.63 0.94 0.04", "S 0.00 0.00 -1.45", "S 1.62 -2.81 1.55", "S 3.24 0.00 1.55", "S 1.62 2.80 1.55", "S -3.24 0.00 1.55", "S -1.62 -2.81 1.55", "S -1.62 2.80 1.55"]}, {"charge": 0, "method": "HSE06", "net_spin_μB": 1, "structure": "One Cl lies 0.21 Å outwards and 0.16 Å sideways from a site of S, with 3 Mo at 2.48 (×2) and 2.80 Å.", "largest_moments_μB": ["Mo 0.74", "Mo 0.10", "Mo 0.10", "Cl 0.09", "Mo -0.05"], "Bader_charges_e": ["Cl -0.55"], "one_electron_levels_in_the_gap_eV": {"HSE06": ["0.79: up, filled, 66% on Mo, 23% on S, 11% on Cl"], "r²SCAN+rVV10 with spin–orbit coupling": ["1.10: filled"]}, "nearest_atoms": ["Cl 0.00 0.00 1.76", "Mo 0.13 -1.81 0.06", "Mo -1.50 1.02 0.06", "Mo 1.83 1.05 -0.08", "S 0.14 0.08 -1.44", "S -3.12 0.08 1.56", "S -1.49 -2.74 1.56", "S 1.76 2.86 1.51", "S 3.36 0.09 1.51", "S 1.76 -2.72 1.56", "S -1.48 2.89 1.56"], "next_states_found": [{"higher_by_eV": {"HSE06": 0.02}, "net_spin_μB": 1, "structure": "One Cl lies 0.11 Å outwards from a site of S, with 3 Mo at 2.48 and 2.54 (×2) Å."}]}, {"charge": -1, "method": "HSE06", "net_spin_μB": 2, "structure": "One Cl lies 0.13 Å outwards from a site of S, with 3 Mo at 2.56 Å.", "largest_moments_μB": ["Mo 0.57", "Mo 0.56", "Mo 0.55", "Mo -0.10", "Mo -0.09", "Mo -0.09", "Cl 0.08"], "Bader_charges_e": ["Cl -0.57"], "one_electron_levels_in_the_gap_eV": {"HSE06": ["1.23: up, filled, 74% on Mo, 20% on S, 6% on Cl", "1.27: up, filled, 75% on Mo, 20% on S, 5% on Cl", "0.09: down, filled, 61% on Mo, 39% on S"]}, "charge_correction_eV": 0.69, "nearest_atoms": ["Cl 0.00 0.00 1.68", "Mo 0.01 -1.94 0.01", "Mo 1.69 0.96 0.01", "Mo -1.69 0.97 0.01", "S 0.00 0.00 -1.44", "S 1.62 2.81 1.53", "S -1.63 -2.81 1.53", "S 1.63 -2.81 1.54", "S -1.62 2.82 1.54", "S 3.25 -0.01 1.54", "S -3.25 0.00 1.54"]}], "run_times": ["r²SCAN+rVV10 single point in our DFT code (48 atoms): 21 s on 4 vCPUs (Intel Xeon).", "r²SCAN+rVV10 rough relaxations of the search, up to eight in turn, in our DFT code, 15 runs (48 atoms): 36 to 3,830 s each on 4 vCPUs (AMD EPYC, Intel Xeon).", "relaxations with a learned potential, and not DFT (48 atoms): 5 s on one shared H100.", "relaxations with the learned potential PET-MAD, and not DFT (48 atoms): 83 s on 16 vCPUs (AMD EPYC).", "r²SCAN+rVV10 single point in our DFT code, 4 runs (108 atoms): 31 to 196 s each on 16 vCPUs (AMD EPYC, Intel Xeon).", "r²SCAN+rVV10 relaxation in our DFT code, 11 runs (108 atoms): 50 to 367 s each on 16 vCPUs (AMD EPYC, Intel Xeon).", "HSE06 single point in our DFT code (108 atoms): 9 s on one H200.", "HSE06 relaxation in our DFT code, 6 runs (108 atoms): 15 to 28 s each on one H100.", "HSE06 search for a lower electronic state in our DFT code, 4 runs (108 atoms): 32 to 41 s each on one H100.", "r²SCAN+rVV10 search for a lower electronic state in our DFT code, 2 runs (108 atoms): 379 s each on 16 vCPUs (Intel Xeon).", "screened hybrid single point in our DFT code (108 atoms): 485 s on 16 vCPUs (AMD EPYC).", "screened hybrid single point with a search for a lower electronic state in our DFT code, 3 runs (108 atoms): 29 to 96 s each on one H100.", "rev-vdW-DF2 single point in our DFT code (108 atoms): 69 s on 16 vCPUs (Intel Xeon).", "rev-vdW-DF2 relaxation with a search for a lower electronic state in our DFT code, 3 runs (108 atoms): 32 to 178 s each on 16 vCPUs (AMD EPYC).", "r²SCAN+rVV10 spin–orbit single point in our DFT code (108 atoms): 188 s on 32 vCPUs (Intel Xeon).", "r²SCAN+rVV10 spin–orbit single point with a search for a lower electronic state in our DFT code, 2 runs (108 atoms): 15 to 43 s each on one H100."]}